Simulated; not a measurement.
{"formula": "Hf5Fe4Rh", "space_group": "P4/mmm", "property": "plasma frequency and Fermi velocity", "method": {"name": "r²SCAN", "program": "The DFT code and BoltzTraP2 26.3.1", "known_error": "In our tests on 28 metals, its plasma frequencies missed the measured ones by 13% in the median and were mostly too high, most of all in the magnets Fe and FeSn, at 1.7 and 2.6 times the measured."}, "notes": ["BoltzTraP2 interpolated the bands from 3045 irreducible k-points. The sums over the Fermi surface are at 300 K, without spin–orbit coupling. The plasma frequency is Drude's, unscreened. All electrons are taken to have one mean free path λ, which isn't calculated. Correlations that make electrons heavier are left out.", "These are the figures of the magnetic order that is given, and can change much with that order.", "The remaining notes are on the crystal's structure and ground state.", "r²SCAN puts the magnetic metals Cr, Fe and Co too low in energy beside many of their compounds, so one that has been made can seem unstable, most of all where that element is among its competing phases.", "r²SCAN can give a metal moments that are too large, or that the real one lacks, and can choose the wrong order."], "structure": {"cell": {"a": 3.18, "c": 15.674}, "sites": [["Hf", "1a", 0, 0, 0], ["Hf", "2g", 0, 0, 0.1969], ["Hf", "2g", 0, 0, 0.3932], ["Fe", "2h", 0.5, 0.5, 0.0995], ["Fe", "2h", 0.5, 0.5, 0.2993], ["Rh", "1d", 0.5, 0.5, 0.5]], "relaxed_in": "r²SCAN", "starting_structure": "a calculated one from the Alexandria database"}, "values": {"plasma_frequency_eV": 3.41, "rms_fermi_velocity_1e5_m_per_s": 4.31, "resistivity_times_mean_free_path_1e-16_ohm_m2": 19.3, "lowest_plasma_frequency_eV": 1.61, "highest_plasma_frequency_eV": 4.02, "resistivity_times_mean_free_path_along_best_axis_1e-16_ohm_m2": 14.1, "resistivity_times_mean_free_path_along_worst_axis_1e-16_ohm_m2": 73.5}, "ground_state": {"method": "r²SCAN", "program": "dft", "energy_above_hull_meV_per_atom": 45, "magnetic_order": "antiferromagnetic"}, "notes_on_the_results": {"notes": ["The plasma frequency is 4.02 eV in the ab plane and 1.61 along c, with a root mean square of 3.41. On their own k-mesh, these sums have 0.38 states per eV and atom at the Fermi level.", "The resistivity times λ is 14.1 × 10⁻¹⁶ Ω m² in the ab plane and 73.5 along c, with a harmonic mean of 19.3."]}, "run_times": {"this_property": ["r²SCAN single point with band energies, 26 runs (20 atoms, 288 k-points, spin-polarised): from 96 s (bands at 42 k-points) to 6.7 min (bands at 304 k-points) on 16 vCPUs, summing to 96 min.", "BoltzTraP2, band interpolation and Boltzmann transport, 5 runs (20 atoms, 36 bands): from 5 s (42 irreducible k-points) to 74 s (3,045 irreducible k-points) on 4 vCPUs (AMD EPYC), summing to 1.9 min.", "Together these used 26 vCPU-hours."]}}